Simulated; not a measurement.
{"formula": "SrNi4Bi12", "space_group": "Im-3", "property": "orbital make-up of the electronic states", "method": {"name": "r²SCAN+rVV10, with Löwdin's projections of the states", "program": "our DFT code", "known_error": "In our tests on 61 crystals, our DFT code and VASP agreed within 0.05 eV on a centre and 1 point on a share nine times in ten, but another choice of orbitals often changes a share by 10 to 60% of itself, and typically moves a centre by 0.1 eV, or by 0.3 for an early metal's d and 0.7 for a metal's p."}, "notes": ["Our DFT code projects the states on free atoms' orbitals, made orthogonal by Löwdin's method, and our own script averages over energy, so counts and shares are approximate.", "A shell's centre is the mean energy of the middle 80% of its filled states, over all its element's atoms, and its marks are the means around their 10% and 90% points. Its count includes its share of the bonds, so a formally empty shell has one too.", "Energies are from the Fermi level, and states are counted down to −12 eV, or −17 for Bi 6s and Bi 6p. A shell may have gaps between its marks, so its centre is a mean and needn't be a level. Weight in a distant band can pull a mark far out, and the centre too.", "Densities of states are of both spins, and are converged to about 5%, except beside narrow peaks and in dips. Those at the Fermi level are averaged over about 0.1 eV, so beside a steep edge they take in its tail.", "The rest of the states lies in shells that aren't named, such as most elements' outer s, or in no orbital, as between the atoms. Most metals' empty p shells aren't projected on, so their neighbours' counts and shares take in part of that weight.", "The empty d shell of Sr is projected on for the shares, and not for the counts.", "The d shell of Sr is wide enough to take in part of the neighbours' states, so its weight at the Fermi level can be too high.", "These states are calculated without spin–orbit coupling, which would split Bi 6p."], "values": {"filled_shells": {"Ni 3d": {"electrons_per_atom": 8.9, "centre_eV": -2.05, "lower_mark_eV": -3.1, "upper_mark_eV": -1.1}, "Bi 6s": {"electrons_per_atom": 1.9, "centre_eV": -11.09, "lower_mark_eV": -12.7, "upper_mark_eV": -6.6}, "Bi 6p": {"electrons_per_atom": 3.3, "centre_eV": -3.02, "lower_mark_eV": -6.4, "upper_mark_eV": -0.9}}, "states_at_the_fermi_level_per_eV_per_atom": 0.52, "mean_states_per_eV_per_atom_in_ranges_from_the_fermi_level": {"−1.5 to 0 eV": 0.6, "−0.3 to 0 eV": 0.55, "0 to 0.3 eV": 0.52, "0 to 1.5 eV": 0.5}, "shares_at_the_fermi_level_percent": {"Bi 6p": 56, "Ni 3d": 28, "Bi 6s": 8, "Sr 4d": 3, "the rest": 4}, "states_at_the_fermi_level_per_eV_per_atom_of_its_element": {"Sr 4d": 0.26, "Ni 3d": 0.63, "Bi 6s": 0.061, "Bi 6p": 0.41}}, "structure": {"cell": {"a": 9.632}, "sites": [["Sr", "2a", 0, 0, 0], ["Ni", "8c", 0.25, 0.25, 0.25], ["Bi", "24g", 0, 0.1644, 0.3333]], "relaxed_in": "r²SCAN+rVV10", "starting_structure": "a calculated one from the Alexandria database"}, "ground_state": {"method": "r²SCAN+rVV10", "program": "our DFT code", "energy_above_hull_meV_per_atom": 10, "magnetic_order": "none"}, "notes_on_the_results": {"notes": ["Within 1.5 eV of the Fermi level the density of states, per eV and atom and averaged over about 0.1 eV, is highest (1.39) at the lower end of that range. Within 1.5 eV of the Fermi level it is lowest (0.24) at −0.75 eV."]}, "run_times": {"this_property": ["Our DFT code, r²SCAN+rVV10 single point with density of states, 2 runs (17 atoms, 5×5×5 k-mesh, 10×10×10 k-mesh for the density of states): 28 to 40 s each on 16 vCPUs.", "Of these, the runs added for the analysis of the shells (methods run: r²SCAN+rVV10) used 11 vCPU-minutes.", "Of these, the runs added for the analysis of the Fermi level (methods run: r²SCAN+rVV10) used 7.5 vCPU-minutes.", "A calculation may also rest on runs that weren't added for it."]}}